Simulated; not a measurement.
{"step": "CH2CHCH2* → CH2CHCH* + H*", "covered_by": "Al(CH3)*, 4 in the cell, or 4.0 a nm²", "face": "RhAl(110)", "about": "Part of a network of reactions for the thermal atomic layer deposition of RhAl on itself. The slab was cut from the crystal at rev-vdW-DF2's lattice (a = 2.990 Å), and is 6.4 Å thick, with its lowest 50% of atoms held and Al and Rh outermost. In rev-vdW-DF2 it had the lowest surface energy of 8 endings of 5 low-index faces that aren't polar, each in its smallest cell, at chemical potentials midway between those of the film's equilibria with its two neighbouring solids. In rev-vdW-DF2's tests of this slab with Cl, CO and an adatom, a finer k-mesh than the energies' moved an energy of adsorption by up to 0.04 eV (2.3%), a wider cell (where the site was the same) by 0.009 eV (0.5%), and more held layers by 0.06 eV (3.7%), where the percentages are of those energies' mean size.", "method": "Plane-wave PAW DFT in our DFT code. rev-vdW-DF2 made the structures and vibrations, from starts that learned potentials proposed, and r²SCAN+rVV10, optB88-vdW and RPBE are single points on those structures. optB88-vdW is close kin to rev-vdW-DF2, so their agreement shows little. RPBE has no dispersion, so it binds large fragments too weakly, to the slab and to each other. A star marks what is adsorbed. Energies are electronic, with no zero-point energy unless they say so. PET-MAD ran with D3 dispersion. The slab is Al32Rh32, with its lowest 32 atoms held, in a cell of 1.01 nm² by 25 Å, with a dipole correction. Its k-mesh is 2×2 shifted for structures and 3×3 for energies, which are extrapolated from a Gaussian smearing of 0.2 eV. Each energy had a search for lower electronic states. rev-vdW-DF2's also tested for a magnet, and the other methods have spin only where it found one. In a bond or a structure the slab's atoms are marked (s) and the layer's (l), and z is from the slab's highest atom under the layer alone. Atoms count as bonded within 1.22 times the sum of their covalent radii plus 0.1 Å, and hollows of different stacking aren't told apart. Wavenumbers are with the slab held still, so by the reduced mass the stretch of a bond to one of its atoms is too low, by up to about half where that atom is much the lighter. The layer is held still too, so the stretch of a heavy atom's bond to one of its light atoms can be several times too low. The layer's copies are spectators, and whatever the equation names is added to them. Every structure has that same count, which stay whole on the slab but are arranged anew, and its energy is taken against the layer alone, as its own search arranged it, which needn't be the lowest way. What is added can squeeze the spectators into the rest of a small cell, which can cost more than on a wide face at this coverage. Only a metal atom that is added, bare or in a complex, may bond to spectators, and not if one of its ligands is their like. Any other bond to one counts as another species, and so as another step. Whether such a layer would form, or last at a process's temperature, isn't tested here. Each reactant and product is at its lowest found, in a cell of its own with the whole layer.", "the_layer_alone_in_rev-vdW-DF2": {"copies_by_their_bonds": {"Al to 2 Al and 2 Rh": 4}}, "search": "The learned potential PET-MAD began 18 scans and 40 guesses with the bonds half made, tried tops in 112 further arrangements of the spectators, and refined the lowest. DFT tried 4 of its lowest paths, and a lower one may exist. Moves between sites, of the spectators too, are taken to be faster than the step.", "known_errors": ["Against 15 barriers of small molecules on Ru, Rh, Ir and NiAl, derived from measurements (three are those of functionals that match molecular beams, one of them RPBE), the mean absolute error was 0.41 eV (46% of the mean size) in rev-vdW-DF2, 0.50 (55%) in r²SCAN+rVV10, 0.35 (39%) in optB88-vdW and 0.16 (18%) in RPBE. On average rev-vdW-DF2 put the 7 from the gas 0.56 eV (77%) too low, the 5 splittings on the surface 0.29 eV (31%) too low and the 3 recombinations 0.28 eV (22%) too high. In rev-vdW-DF2, 29 differences between them of over 0.2 eV (0.87 on average) were 58% off, and 86% had the right sign. So rev-vdW-DF2 missed our pass mark (0.2 eV and 25%, with differences under 50% off and 85% right in sign). RPBE met it. Trends between faces are barely tested. No measured case had a halogen, a precursor or a large ligand, or was on Mo or a silicide.", "That check is of clean faces. Among spectators only two values were checked, water's binding among O on Ru and CO's barrier to burning among O on Rh (with 0.44 of a layer, against the measured 0.5), and the mean absolute error was 0.18 eV (20% of the mean size) in rev-vdW-DF2, 0.33 (37%) in r²SCAN+rVV10, 0.18 (21%) in optB88-vdW and 0.27 (30%) in RPBE. These are too few for a pass.", "A lower arrangement may exist. A fragment that is no step's reactant has seldom had such a start.", "Of 161 random states and tops on covered faces, a search twice as long from another seed found one lower by over 0.1 eV for 29 (18%), by 1.12 eV at most, and only a higher one for 25. It found one for 1 of the 2 that had none.", "In 14 random cases with no spin in the narrower cells, VASP's r²SCAN+rVV10 gave the saddles' heights over their two ends within 0.008 eV of this program's on average (1.0% of their mean size), and 0.04 eV at worst."], "outcome": "The top is a saddle that was converged on DFT's forces, with a negative curvature along its mode. DFT relaxations from its two sides gave the structures before and after it. Those could stop at 0.05 eV/Å, so either may be a shelf and no true minimum.", "top_above_the_reactants_eV": {"covered": {"rev-vdW-DF2": 1.13, "r²SCAN+rVV10": 1.15, "optB88-vdW": 1.19, "RPBE": 1.21, "range": "0.08 eV, 7% of their mean size (0.06 eV without RPBE)"}, "clean": {"rev-vdW-DF2": 1.05, "r²SCAN+rVV10": 1.0, "optB88-vdW": 1.13, "RPBE": 1.18}}, "top_above_the_products_eV": {"covered": {"rev-vdW-DF2": 0.56, "r²SCAN+rVV10": 0.62, "optB88-vdW": 0.6, "RPBE": 0.52, "range": "0.10 eV, 17% of their mean size (0.06 eV without RPBE)"}, "clean": {"rev-vdW-DF2": 0.51, "r²SCAN+rVV10": 0.56, "optB88-vdW": 0.52, "RPBE": 0.51}}, "reaction_energy_eV": {"covered": {"rev-vdW-DF2": 0.56, "r²SCAN+rVV10": 0.53, "optB88-vdW": 0.59, "RPBE": 0.69, "range": "0.16 eV, 27% of their mean size (0.06 eV without RPBE)", "signs": "agree"}, "clean": {"rev-vdW-DF2": 0.54, "r²SCAN+rVV10": 0.45, "optB88-vdW": 0.61, "RPBE": 0.67}}, "rise_of_the_top_from_the_clean_face_eV": {"rev-vdW-DF2": 0.27, "r²SCAN+rVV10": 0.3, "optB88-vdW": 0.25, "RPBE": 0.42, "range": "0.17 eV, 55% of their mean size (0.05 eV without RPBE)", "signs": "agree"}, "rates": {"about": "By transition-state theory, at kT/h over the highest in free energy of the top and the two sides, with no tunnelling, diffusion or count of equivalent paths. Where two fragments meet, a constant is per site, and is to be multiplied by both coverages. The adsorbate's atoms vibrate harmonically on a rigid slab, with imaginary modes and those under 50 cm⁻¹ raised to that, which understates the entropy of what is loosely bound. They leave out the layer's own vibrations and the entropy of its arrangements.", "°C": [200, 300, 400], "forward": {"rev-vdW-DF2_zero_point_change_to_the_top_eV": -0.16, "rev-vdW-DF2_prefactor_over_the_top_at_300_°C_per_s": "5.6e+12", "log10_rate_constant_per_s": {"rev-vdW-DF2": [2.4, 4.3, 5.6], "r²SCAN+rVV10": [2.2, 4.1, 5.4], "optB88-vdW": [1.8, 3.7, 5.1], "RPBE": [1.5, 3.5, 4.9], "range": [0.9, 0.8, 0.7], "range_without_RPBE": [0.6, 0.6, 0.5]}}, "backward": {"rev-vdW-DF2_zero_point_change_to_the_top_eV": 0.0, "rev-vdW-DF2_prefactor_over_the_top_at_300_°C_per_s": "1.7e+13", "log10_rate_constant_per_s": {"rev-vdW-DF2": [7.2, 8.3, 9.1], "r²SCAN+rVV10": [6.6, 7.8, 8.6], "optB88-vdW": [6.8, 8.0, 8.8], "RPBE": [7.6, 8.6, 9.4], "range": [1.0, 0.8, 0.8], "range_without_RPBE": [0.6, 0.5, 0.5]}}}, "in_rev-vdW-DF2": {"apart": {"CH2CHCH2*": "C to 1 Rh (×3)", "CH2CHCH*": "C to 1 Al and 1 Rh; C to 1 Rh (×2)", "H*": "H to 1 Al and 2 Rh"}, "along_the_path": {"before": {"eV_against_the_top_on_the_structures_mesh": -1.06, "parting_C1–H3_Å": 1.1, "bonded": "C to 1 Rh (×3)"}, "top": {"eV_against_the_top_on_the_structures_mesh": 0.0, "parting_C1–H3_Å": 1.61, "bonded": "C to 1 Al and 1 Rh; H to 1 Rh; C to 1 Rh"}, "after": {"eV_against_the_top_on_the_structures_mesh": -0.22, "parting_C1–H3_Å": 2.38, "bonded": "C to 1 Al and 1 Rh; H to 1 Rh; C to 1 Rh"}}, "at_the_top": {"bonds_to_the_slab_Å": {"C1–Rh(s)": [2.12], "C1–Al(s)": [2.48], "H3–Rh(s)": [1.63], "C6–Rh(s)": [2.18]}, "own_bonds_Å": {"C1–H2": 1.1, "C1–C4": 1.37, "C4–H5": 1.1, "C4–C6": 1.48, "C6–H7": 1.11, "C6–H8": 1.1}, "bader_charge_e": -0.6, "bader_charges_e": {"C1": -0.34, "H2": 0.01, "H3": -0.03, "C4": -0.1, "H5": 0.02, "C6": -0.16, "H7": 0.01, "H8": -0.02}, "work_function_eV": {"the_layer_alone": 4.25, "with_it": 4.01}, "wavenumbers_cm-1": "752i 99 155 157 330 389 431 468 521 663 746 932 954 995 1079 1172 1260 1383 1474 1838 2894 2950 2965 3001", "to_the_nearest_spectators_Å": ["C4–Al(l) 3.20", "H2–Al(l) 3.26", "H8–Al(l) 3.48"], "structure_Å": "C1 0.00 0.00 1.81; H2 0.82 0.48 2.36; H3 -1.07 1.14 1.43; C4 -0.60 -1.07 2.42; H5 -0.17 -1.39 3.39; C6 -1.83 -1.74 1.97; H7 -2.71 -1.18 2.35; H8 -1.92 -2.75 2.40; Al(s) 0.36 -1.54 -0.10; Rh(s) -0.51 0.85 -0.07; Rh(s) -2.23 -1.57 -0.17; Al(l) 2.09 -2.72 1.88; Al(l) 3.97 -0.16 1.80; Al(l) 0.27 -5.39 1.81"}}, "run_times": ["a search for a fragment's layers with the learned potential PET-MAD (124 atoms): 4,062 s on 16 vCPUs (AMD EPYC).", "anneals by molecular dynamics, and relaxations with a learned potential, and not DFT (84 atoms): 36 s on one shared H100.", "relaxations with a learned potential, and not DFT (84 atoms): 1 s on one shared H100.", "rev-vdW-DF2 relaxation of a slab in our DFT code, 4 runs (84 atoms): 128 to 188 s each on 16 vCPUs (AMD EPYC).", "rev-vdW-DF2 single point on a slab in our DFT code, with a search for lower electronic states, 3 runs (84 to 92 atoms): 19 to 257 s each on 16 vCPUs (AMD EPYC).", "a search for a fragment's poses with the learned potential PET-MAD (72 atoms): 221 s on 16 vCPUs (AMD EPYC).", "a search for a step's saddles with the learned potential PET-MAD, 2 runs (72 to 92 atoms): 904 to 1,648 s each on 16 vCPUs (AMD EPYC, Intel Xeon).", "a search for a fragment's poses among spectators with the learned potential PET-MAD (92 atoms): 605 s on 16 vCPUs (Intel Xeon).", "rev-vdW-DF2 search for a saddle and its ends in our DFT code, with the learned potential PET-MAD choosing the steps (92 atoms): 1,041 s on 16 vCPUs (Intel Xeon).", "r²SCAN+rVV10 single point on a slab in our DFT code, with a search for lower electronic states, 2 runs (84 to 92 atoms): 134 to 205 s each on 16 vCPUs (AMD EPYC, Intel Xeon).", "optB88-vdW single point on a slab in our DFT code, with a search for lower electronic states, 2 runs (84 to 92 atoms): 39 to 48 s each on 16 vCPUs (AMD EPYC, Intel Xeon).", "RPBE single point on a slab in our DFT code, with a search for lower electronic states, 2 runs (84 to 92 atoms): 28 to 35 s each on 16 vCPUs (AMD EPYC, Intel Xeon).", "rev-vdW-DF2 force constants of an adsorbate by finite differences in our DFT code, 2 runs (92 atoms): 252 to 253 s each on 16 vCPUs (AMD EPYC)."]}